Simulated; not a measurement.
{"formula": "Sc3Pd4Si4", "space_group": "Immm", "property": "plasma frequency and Fermi velocity", "method": {"name": "r²SCAN", "program": "The DFT code and BoltzTraP2 26.3.1", "known_error": "In our tests on 28 metals, its plasma frequencies missed the measured ones by 13% in the median and were mostly too high, most of all in the magnets Fe and FeSn, at 1.7 and 2.6 times the measured."}, "notes": ["BoltzTraP2 interpolated the bands from 520 irreducible k-points. The sums over the Fermi surface are at 300 K, without spin–orbit coupling. The plasma frequency is Drude's, unscreened. All electrons are taken to have one mean free path λ, which isn't calculated. Correlations that make electrons heavier are left out."], "structure": {"cell": {"a": 3.96, "b": 6.855, "c": 13.101}, "sites": [["Sc", "2a", 0, 0, 0], ["Sc", "4j", 0.5, 0, 0.3783], ["Pd", "8l", 0, 0.2986, 0.3264], ["Si", "4h", 0, 0.1804, 0.5], ["Si", "4i", 0, 0, 0.2208]], "relaxed_in": "r²SCAN", "starting_structure": "a calculated one from the Alexandria database"}, "values": {"plasma_frequency_eV": 2.94, "rms_fermi_velocity_1e5_m_per_s": 3.36, "resistivity_times_mean_free_path_1e-16_ohm_m2": 21.8, "lowest_plasma_frequency_eV": 2.27, "highest_plasma_frequency_eV": 3.43, "resistivity_times_mean_free_path_along_best_axis_1e-16_ohm_m2": 17.8, "resistivity_times_mean_free_path_along_worst_axis_1e-16_ohm_m2": 30.1}, "ground_state": {"method": "r²SCAN", "program": "dft", "energy_above_hull_meV_per_atom": 6, "magnetic_order": "none"}, "notes_on_the_results": {"notes": ["The plasma frequency is 3.43 eV along a, 3.01 along c and 2.27 along b, with a root mean square of 2.94. On their own k-mesh, these sums have 0.47 states per eV and atom at the Fermi level.", "The resistivity times λ is 17.8 × 10⁻¹⁶ Ω m² along a, 20.6 along c and 30.1 along b, with a harmonic mean of 21.8."]}, "run_times": {"this_property": ["r²SCAN single point with band energies, 5 runs (11 atoms, 240 k-points): from 9 s (bands at 77 k-points) to 20 s (bands at 320 k-points) on 16 vCPUs (AMD EPYC), summing to 71 s.", "BoltzTraP2, band interpolation and Boltzmann transport, 3 runs (11 atoms, 6 bands): from 4 s (520 irreducible k-points) to 5 s (210 irreducible k-points) on 4 vCPUs (AMD EPYC), summing to 14 s.", "Together these used 20 vCPU-minutes."]}}